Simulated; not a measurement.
{"formula": "MgZn3S4", "space_group": "P-43m", "property": "quasiparticle band gap", "method": {"name": "G₀W₀ from r²SCAN, without phonons or spin–orbit coupling, but for the values that name the coupling", "program": "dft", "known_error": "In our tests on 44 semiconductors without heavy atoms, none an oxide, G₀W₀ from r²SCAN missed the measured band gap by 0.15 eV on average, and was more often too wide."}, "notes": ["For the gap with spin–orbit coupling, each band edge is moved as the coupling moves it in r²SCAN.", "Excitons absorb light below this gap: by some tens of meV in a covalent semiconductor, by up to several tenths of an eV in an oxide, and by 1 to 4 eV where molecular ions or separate groups, such as NO₂⁻ or VO₄³⁻, hold them.", "The DFT code gives the quasiparticle levels, and our own scripts extrapolate them in plane waves and k-points and interpolate them onto a denser mesh of k-points."], "structure": {"cell": {"a": 5.458}, "sites": [["Mg", "1a", 0, 0, 0], ["Zn", "3c", 0, 0.5, 0.5], ["S", "4e", 0.2562, 0.2562, 0.2562]], "relaxed_in": "r²SCAN", "starting_structure": "a calculated one from the Materials Project"}, "values": {"band_gap_eV": 4.02, "gap_type": "direct", "valence_top_at": "Γ", "conduction_bottom_at": "Γ", "least_direct_gap_eV": 4.02, "numerical_error_eV": 0.06, "quasiparticle_weight_at_valence_top": 0.78, "quasiparticle_weight_at_conduction_bottom": 0.82, "gap_between_the_same_states_in_r²SCAN_eV": 2.94, "gap_between_the_same_states_with_bare_exchange_eV": 10.1, "band_gap_with_spin_orbit_eV": 4.0, "least_direct_gap_with_spin_orbit_eV": 4.0}, "measured": ["Measured on Zn0.75Mg0.25S (alloy, P63mc): band gap 3.95 eV (film, 300 K, optical transmission)."], "ground_state": {"method": "r²SCAN", "program": "dft", "energy_above_hull_meV_per_atom": 19, "band_gap_eV": 2.94, "magnetic_order": "none"}, "notes_on_the_results": {"notes": ["On 54 k-points, with the screening and the empty bands cut off at 100 eV, G₀W₀'s gap is an unconverged 3.95 eV. Extrapolating the mesh, from 27 and 54 points, changes that by +0.01 eV. Extrapolating the basis, by runs with harder PAW files and cutoffs of up to 260 eV on a coarser mesh, and by a remainder that is fitted to higher cutoffs in small cells, changes it by +0.05 eV. The numerical error is about ±0.06 eV, mostly from the basis."]}, "run_times": {"this_property": ["G₀W₀@r²SCAN quasiparticle energies with their ground state, 6 runs (8 atoms): from 10 s (4 k-points, 444 bands, 105 eV screening cutoff) to 58 s (54 k-points, 404 bands, 100 eV screening cutoff) on 4 vCPUs (Intel Xeon), summing to 2.8 min.", "r²SCAN single point with band energies (8 atoms, 54 k-points, bands at 6 k-points): 9 s on 4 vCPUs (Intel Xeon Platinum 8259CL).", "r²SCAN+SOC single point with band energies (8 atoms, 54 k-points, with a search for the band edges over many further k-points): 15 s on 4 vCPUs (Intel Xeon Platinum 8488C).", "Together these used 13 vCPU-minutes."]}}